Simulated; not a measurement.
{"formula": "K3Dy2TmO6", "space_group": "C2/m", "property": "electric field gradients and quadrupole couplings", "method": {"name": "r²SCAN", "program": "our DFT code", "known_error": "In our tests on 74 crystals, 83 quadrupole couplings of various elements lay typically 10% from the measured ones, and within 25% four times in five, though small ones can be far off."}, "notes": ["The gradients are for atoms at rest. Vzz is the tensor's principal value of largest size. A coupling is the size of eQVzz/h, for the isotope's tabulated quadrupole moment Q (Stone, IAEA, INDC(NDS)-0833, 2021). A site's number counts its element's sites in the structure's order.", "Any hyperfine field from the 4f moments of Dy and Tm is left out.", "The remaining notes are on the crystal's structure and ground state.", "Dy and Tm are calculated as trivalent, with their 4f electrons held in the core, so those moments and levels are left out. Their PAW files are pslibrary's, regenerated with an added f projector that was set by agreement with VASP.", "Tm's empty 4f level may really lie below the conduction band, and narrow the gap.", "The gap in r²SCAN is usually too narrow, unless a real 4f level lies inside it."], "values": {"sites": {"K1": {"Vzz_1e21_V_per_m2": -4.29, "asymmetry": 0.0, "Vzz_axis": "at 44° to its shortest bond (to O)", "isotope": "39K", "quadrupole_coupling_size_MHz": 6.26, "highest_NQR_line_MHz": 3.13}, "K2": {"Vzz_1e21_V_per_m2": -4.27, "asymmetry": 0.0, "Vzz_axis": "at 44° to its shortest bond (to O)", "isotope": "39K", "quadrupole_coupling_size_MHz": 6.23, "highest_NQR_line_MHz": 3.12}, "Dy": {"Vzz_1e21_V_per_m2": null}, "Tm": {"Vzz_1e21_V_per_m2": null}, "O1": {"Vzz_1e21_V_per_m2": 0.31, "asymmetry": 0.51, "isotope": "17O", "quadrupole_coupling_size_MHz": 0.192, "highest_NQR_line_MHz": 0.055}, "O2": {"Vzz_1e21_V_per_m2": 0.33, "asymmetry": 0.51, "isotope": "17O", "quadrupole_coupling_size_MHz": 0.204, "highest_NQR_line_MHz": 0.058}}}, "structure": {"cell": {"a": 5.942, "b": 10.291, "c": 6.497, "beta": 107.75}, "sites": [["K", "2a", 0, 0, 0], ["K", "4g", 0, 0.3338, 0], ["Dy", "4h", 0, 0.1667, 0.5], ["Tm", "2d", 0, 0.5, 0.5], ["O", "4i", 0.2329, 0, 0.6852], ["O", "8j", 0.2262, 0.3356, 0.6853]], "relaxed_in": "r²SCAN", "starting_structure": "a calculated one from the Alexandria database"}, "ground_state": {"method": "r²SCAN", "program": "our DFT code", "energy_above_hull_meV_per_atom": 1, "magnetic_order_without_4f_moments": "none"}, "notes_on_the_results": {"notes": ["In 10²¹ V/m², Vzz comes out as +18.2 (asymmetry 0.00) at Dy and +16.7 (asymmetry 0.00) at Tm. That isn't given as a value, since the 4f electrons are frozen as a round shell, which leaves out their own gradient."]}, "run_times": {"this_property": ["Our DFT code, r²SCAN single point with electric field gradients (12 atoms, 200 k-points): 14 s on 4 vCPUs (Intel Xeon)."]}}